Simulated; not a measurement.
{"step": "RuH(PF2)2(PF3)* → RuH(PF2)2* + PF3*", "face": "Ru(0001)", "about": "Part of a network of reactions for the thermal atomic layer deposition of Ru on itself. The slab was cut from the crystal at rev-vdW-DF2's lattice (a = 2.711, c = 4.276 Å), and is 6.4 Å thick, with its lowest 50% of atoms held. In rev-vdW-DF2's tests of this slab with Cl, CO and an adatom, a finer k-mesh than the energies' moved an energy of adsorption by up to 0.01 eV (0.5%), a wider cell (where the site was the same) by 0.01 eV (0.6%), and more held layers by 0.07 eV (3.3%), where the percentages are of those energies' mean size.", "method": "Plane-wave PAW DFT in our DFT code. rev-vdW-DF2 made the structures and vibrations, from starts that learned potentials proposed, and r²SCAN+rVV10, optB88-vdW and RPBE are single points on those structures. optB88-vdW is close kin to rev-vdW-DF2, so their agreement shows little, and RPBE has no dispersion, so it binds large fragments too weakly. A star marks what is adsorbed. Each fragment is alone in its cell on a clean face, where a film that grows is crowded and rough. Energies are electronic, with no zero-point energy unless they say so. The slab is Ru100, with its lowest 50 atoms held, in a cell of 1.59 nm² by 27.5 Å, with a dipole correction. Its k-mesh is 2×2 shifted for structures and 3×3 shifted for energies, which are extrapolated from a Gaussian smearing of 0.2 eV. Each energy had a search for lower electronic states. rev-vdW-DF2's also tested for a magnet, and the other methods have spin only where it found one. Wavenumbers are with the slab held still, so by the reduced mass the stretch of a bond to one of its atoms is too low, by up to about half where that atom is much the lighter. Reactants and products are each at their lowest found, and apart, from runs that aren't among those timed here. Atoms count as bonded within 1.22 times the sum of their covalent radii plus 0.1 Å, and hollows of different stacking aren't told apart.", "search": "The learned potential PET-MAD began 36 scans and 80 guesses with the bonds half made, and refined the lowest. Another learned potential climbed from 32 copies of the lowest tops. DFT tried 1 of the lowest paths, and a lower one may exist. Moves between sites and conformers are taken to be faster than the step. One calculator jumped between all these structures, which is the likely cause of any warning on its trajectory's energy.", "known_errors": ["Against 15 barriers of small molecules on Ru, Rh, Ir and NiAl, derived from measurements (three are those of functionals that match molecular beams, one of them RPBE), the mean absolute error was 0.41 eV (46% of the mean size) in rev-vdW-DF2, 0.50 (55%) in r²SCAN+rVV10, 0.35 (39%) in optB88-vdW and 0.16 (18%) in RPBE. On average rev-vdW-DF2 put the 7 from the gas 0.56 eV (77%) too low, the 5 splittings on the surface 0.29 eV (31%) too low and the 3 recombinations 0.28 eV (22%) too high. In rev-vdW-DF2, 29 differences between them of over 0.2 eV (0.87 on average) were 58% off, and 86% had the right sign. So rev-vdW-DF2 missed our pass mark (0.2 eV and 25%, with differences under 50% off and 85% right in sign). RPBE met it. Trends between faces are barely tested. No measured case had a halogen, a precursor or a large ligand, or was on Mo or a silicide.", "In all 26 whole reactions that were checked against tabulated enthalpies (of metal halides, carbonyls and RuO₄), all four methods put the way from the gaseous precursor to the film too far uphill, by a mean 1.6 to 1.9 eV a molecule (47% to 57% of the mean size). Their spread doesn't show this error, and how it's shared among the steps is unknown.", "A random 162 steps were searched again on PET-MAD alone, about three times as hard and from another seed. In rev-vdW-DF2 its top was over 0.1 eV lower (about 14% of a typical barrier) in 24, and that much higher in 11. Only 10 of the lower ones were converged saddles that lead to the products, and those were at most 0.5 eV lower.", "As a test of the program alone, VASP made r²SCAN+rVV10 single points on the same structures for 1099 steps of smaller fragments without spin. Its barriers differed from our DFT code's by a mean 0.004 eV (0.6% of their mean size), and by at most 0.03."], "outcome": "On the lowest proposed path DFT couldn't converge this step's saddle, so the barrier is only an estimate, which may be too high or too low. The top is no stationary point: DFT relaxed it with its reacting coordinates held where PET-MAD's path was highest, and with springs on any other bond within the adsorbate that was about to part. Its distances from the slab were held too, as a first relaxation slid away from that point or was otherwise unsound. ", "reaction_energy_eV": {"rev-vdW-DF2": 0.08, "r²SCAN+rVV10": 0.02, "optB88-vdW": 0.08, "RPBE": 0.2, "range": "0.18 eV, of values near zero (0.06 eV without RPBE)", "signs": "too near zero to tell"}, "in_rev-vdW-DF2": {"apart": {"RuH(PF2)2(PF3)*": "Ru to 3 Ru; P to 3 Ru (×2); H to 1 Ru", "RuH(PF2)2*": "Ru to 3 Ru; P to 3 Ru (×2); H to 1 Ru", "PF3*": "P to 1 Ru"}, "at_the_top": {"bonds_to_the_slab_Å": {"Ru1–Ru(s)": [2.59, 2.63, 2.7], "P7–Ru(s)": [2.25, 2.67], "P10–Ru(s)": [2.28, 2.75], "H12–Ru(s)": [1.79]}, "own_bonds_Å": {"Ru1–P3": 2.9, "F2–P3": 1.59, "P3–F4": 1.58, "P3–F5": 1.58, "Ru1–P7": 2.27, "F6–P7": 1.62, "P7–F8": 1.62, "Ru1–P10": 2.29, "F9–P10": 1.62, "P10–F11": 1.63, "Ru1–H12": 1.88}, "bader_charge_e": -0.52, "bader_charges_e": {"Ru1": 0.11, "F2": -0.81, "P3": 2.33, "F4": -0.8, "F5": -0.78, "F6": -0.79, "P7": 1.46, "F8": -0.8, "F9": -0.8, "P10": 1.39, "F11": -0.79}, "work_function_eV": {"clean": 5.29, "with_it": 5.45}, "d_band_centre_of_the_bonded_atoms_when_clean_eV": -1.46, "largest_move_of_a_slab_atom_Å": 0.1, "wavenumbers_cm-1": "78i 13 35 42 52 56 81 88 105 122 137 139 161 168 184 188 194 224 237 312 341 360 382 388 398 419 444 690 705 717 735 774 809 817 917 1283", "structure_Å": "Ru1 0.00 0.00 2.15; F2 -4.01 -0.28 2.82; P3 -2.59 -0.98 3.02; F4 -3.04 -2.49 2.92; F5 -2.56 -0.87 4.59; F6 2.00 2.02 3.22; P7 2.08 0.91 2.04; F8 3.14 -0.01 2.84; F9 1.95 -2.65 2.74; P10 0.51 -2.24 2.13; F11 -0.31 -3.01 3.31; H12 -0.56 1.75 1.75; Ru(s) 1.38 -0.70 0.03; Ru(s) -0.01 1.70 0.05; Ru(s) -1.38 -0.72 0.08; Ru(s) 2.76 1.67 0.03; Ru(s) 0.05 -3.07 0.05"}}, "notes": ["Whatever has over nine atoms other than H is in a wider cell than the rest. Each energy is taken against its own cell's clean slab."], "run_times": ["a search for a fragment's poses with the learned potential PET-MAD (112 atoms): 1,100 s on 16 vCPUs (AMD EPYC).", "a search for a step's saddles with the learned potential PET-MAD (112 atoms): 3,909 s on 16 vCPUs (AMD EPYC).", "rev-vdW-DF2 search for a saddle and its ends in our DFT code, with the learned potential PET-MAD choosing the steps (112 atoms): 3,113 s on 16 vCPUs (AMD EPYC).", "rev-vdW-DF2 relaxation of a slab in our DFT code (100 atoms): 82 s on 16 vCPUs (AMD EPYC).", "rev-vdW-DF2 single point on a slab in our DFT code, with a search for lower electronic states, 3 runs (100 to 112 atoms): 43 to 1,085 s each on 16 vCPUs (AMD EPYC).", "r²SCAN+rVV10 single point on a slab in our DFT code, with a search for lower electronic states, 2 runs (100 to 112 atoms): 330 to 479 s each on 16 vCPUs (AMD EPYC).", "optB88-vdW single point on a slab in our DFT code, with a search for lower electronic states, 2 runs (100 to 112 atoms): 94 to 146 s each on 16 vCPUs (AMD EPYC).", "RPBE single point on a slab in our DFT code, with a search for lower electronic states, 2 runs (100 to 112 atoms): 73 to 267 s each on 16 vCPUs (AMD EPYC, Intel Xeon).", "searches for saddles and their ends with a learned potential, and not DFT (112 atoms): 22 s on one shared H100.", "rev-vdW-DF2 relaxation of a held top in our DFT code, with the learned potential PET-MAD choosing the steps (112 atoms): 327 s on 16 vCPUs (Intel Xeon).", "rev-vdW-DF2 force constants of an adsorbate by finite differences in our DFT code, 2 runs (112 atoms): 1,792 to 1,813 s each on 16 vCPUs (AMD EPYC, Intel Xeon)."]}